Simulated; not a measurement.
{"series": "Short-range repulsion between N and another atom", "what_changes": "the other atom's element", "about": "These values are gathered from the members' own records, and the series may have further members that aren't given here. A pair of members is compared in the methods that have both. The methods disagree on it if two put it in opposite orders, each by more than any stated margin, and it's otherwise too close to tell if one is within that margin. Signs are counted likewise. A percentage is null where the mean size is within the margin. Agreement between methods doesn't show that they're right.", "quantities": [{"quantity": "the closest approach at 10 eV, in Å", "methods_and_checks": [{"for": ["H", "He", "Li", "Be", "B", "C", "N", "O", "Ne", "Na", "Mg", "Al", "Si", "P", "S", "Cl", "Ar", "K", "Ca", "Sc", "Ti", "V", "Cr", "Mn", "Fe", "Co", "Ni", "Cu", "Zn", "Ga", "Ge", "As", "Se", "Br", "Kr", "Rb", "Sr", "Y", "Zr", "Nb", "Mo", "Ru", "Rh", "Pd", "Ag", "Cd", "In", "Sn", "Sb", "Te", "I", "Xe", "Cs", "Ba", "La", "Lu", "Hf", "Ta", "W", "Re", "Os", "Ir", "Pt", "Au", "Hg", "Tl", "Pb", "Bi"], "about": "All-electron calculations in PySCF, spin-unrestricted, with scalar relativity (spin-free X2C), Gaussian nuclei, density fitting and no spin–orbit coupling. The basis is Dyall's uncontracted all-electron triple-zeta one, to which we added even-tempered diffuse functions, and d and f functions in its gaps. It has no counterpoise correction. Of the functionals, r²SCAN is the main one, and only ωB97M-V has a term for dispersion. At each distance r²SCAN searched the spins and the numbers of filled σ, π, δ and φ orbitals, in the like double-zeta basis, with real orbitals and the symmetry C2v. It moved one electron at a time, tried the neighbouring distances' configurations and orbitals, and tried opposite spins on the two atoms. The other methods ranked up to twelve of its configurations within 2 eV of its lowest, in that basis. Its own lowest few and each of theirs were then run in the triple-zeta basis, where each method gives its lowest. They all start from r²SCAN's orbitals, so they can miss a state that it puts higher or lacks, as where Hartree–Fock would part the two spins further, or slide into another of the same symmetry. No solution's stability was tested, so one may be a saddle point, and too high. For each free atom, up to eight within 2 eV were run in every method. A d-block atom was also run from every high-spin filling of its s and d orbitals, and of their hybrids. Under about 100 eV, Hartree–Fock then made a like search of its own for the pair, and gives the lower of its two results. MP2 and CCSD(T) weren't run on that search's states. The turning point of a head-on collision with that energy in the centre-of-mass frame, by interpolating each method's energies. MP2 and CCSD(T) freeze the inner shells of heavy pairs. Hartree–Fock has no correlation, so it's also tallied apart. Pairs of noble gases missed our check against 26 curves of 14 pairs, which were fitted to the scattering of fast beams between 1954 and 1974, and mostly come from one review (Leonas, Sov. Phys. Usp. 15, 266 (1973)). At the middles of those curves, from 0.4 to 78 eV, r²SCAN's closest approach is off by a mean 5.4% (the mark was 5%, the signed mean is +3.7% and the worst 13%), CCSD(T)'s by 5.4% and the ZBL formula's by 9.7%. In its changes between pairs, of a mean 0.61 Å, r²SCAN is off by 21% (the mark was a third), with the right sign in 219 of the 222 over 0.1 Å. Other pairs are unchecked."}, {"for": ["Tc"], "about": "All-electron calculations in PySCF, spin-unrestricted, with scalar relativity (spin-free X2C), Gaussian nuclei, density fitting and no spin–orbit coupling. The basis is Dyall's uncontracted all-electron triple-zeta one, to which we added even-tempered diffuse functions, and d and f functions in its gaps. It has no counterpoise correction. Of the functionals, r²SCAN is the main one, and only ωB97M-V has a term for dispersion. At each distance r²SCAN searched the spins and the numbers of filled σ, π, δ and φ orbitals, in the like double-zeta basis, with real orbitals and the symmetry C2v. It moved one electron at a time, tried the neighbouring distances' configurations and orbitals, and tried opposite spins on the two atoms. The other methods ranked up to twelve of its configurations within 2 eV of its lowest, in that basis. Its own lowest few and each of theirs were then run in the triple-zeta basis, where each method gives its lowest. They all start from r²SCAN's orbitals, so they can miss a state that it puts higher or lacks, as where Hartree–Fock would part the two spins further, or slide into another of the same symmetry. No solution's stability was tested, so one may be a saddle point, and too high. For each free atom, up to eight within 2 eV were run in every method. A d-block atom was also run from every high-spin filling of its s and d orbitals, and of their hybrids. Under about 100 eV, Hartree–Fock then made a like search of its own for the pair, and gives the lower of its two results. MP2 and CCSD(T) weren't run on that search's states. Since r²SCAN doesn't keep Tc's d⁵s², every method, with MP2 and CCSD(T), was also run under about 15 eV from the free atoms' Hartree–Fock orbitals, with Tc in that state and any spins opposed, and gives its lowest result. The turning point of a head-on collision with that energy in the centre-of-mass frame, by interpolating each method's energies. MP2 and CCSD(T) freeze the inner shells of heavy pairs. Hartree–Fock has no correlation, so it's also tallied apart. Pairs of noble gases missed our check against 26 curves of 14 pairs, which were fitted to the scattering of fast beams between 1954 and 1974, and mostly come from one review (Leonas, Sov. Phys. Usp. 15, 266 (1973)). At the middles of those curves, from 0.4 to 78 eV, r²SCAN's closest approach is off by a mean 5.4% (the mark was 5%, the signed mean is +3.7% and the worst 13%), CCSD(T)'s by 5.4% and the ZBL formula's by 9.7%. In its changes between pairs, of a mean 0.61 Å, r²SCAN is off by 21% (the mark was a third), with the right sign in 219 of the 222 over 0.1 Å. Other pairs are unchecked."}], "members": [{"member": "H", "r²SCAN": 0.573, "LDA": 0.571, "PBE0": 0.573, "ωB97M-V": 0.572, "Hartree–Fock": 0.585, "MP2": 0.575, "CCSD(T)": 0.575}, {"member": "He", "r²SCAN": 0.741, "LDA": 0.72, "PBE0": 0.736, "ωB97M-V": 0.738, "Hartree–Fock": 0.778, "MP2": 0.745, "CCSD(T)": 0.747}, {"member": "Li", "r²SCAN": 0.913, "LDA": 0.876, "PBE0": 0.906, "ωB97M-V": 0.898, "Hartree–Fock": 0.978, "MP2": 0.913, "CCSD(T)": 0.911}, {"member": "Be", "r²SCAN": 0.913, "LDA": 0.896, "PBE0": 0.912, "ωB97M-V": 0.915, "Hartree–Fock": 0.951, "MP2": 0.917, "CCSD(T)": 0.924}, {"member": "B", "r²SCAN": 0.853, "LDA": 0.841, "PBE0": 0.853, "ωB97M-V": 0.855, "Hartree–Fock": 0.876, "MP2": 0.856, "CCSD(T)": 0.861}, {"member": "C", "r²SCAN": 0.8, "LDA": 0.788, "PBE0": 0.798, "ωB97M-V": 0.799, "Hartree–Fock": 0.821, "MP2": 0.8, "CCSD(T)": 0.803}, {"member": "N", "r²SCAN": 0.763, "LDA": 0.752, "PBE0": 0.762, "ωB97M-V": 0.761, "Hartree–Fock": 0.785, "MP2": 0.763, "CCSD(T)": 0.766}, {"member": "O", "r²SCAN": 0.796, "LDA": 0.781, "PBE0": 0.795, "ωB97M-V": 0.795, "Hartree–Fock": 0.823, "MP2": 0.797, "CCSD(T)": 0.801}, {"member": "Ne", "r²SCAN": 1.106, "LDA": 1.072, "PBE0": 1.101, "ωB97M-V": 1.103, "Hartree–Fock": 1.167, "MP2": 1.121, "CCSD(T)": 1.12}, {"member": "Na", "r²SCAN": 1.194, "LDA": 1.157, "PBE0": 1.19, "ωB97M-V": 1.181, "Hartree–Fock": 1.273, "MP2": 1.196, "CCSD(T)": 1.194}, {"member": "Mg", "r²SCAN": 1.212, "LDA": 1.188, "PBE0": 1.215, "ωB97M-V": 1.218, "Hartree–Fock": 1.261, "MP2": 1.229, "CCSD(T)": 1.224}, {"member": "Al", "r²SCAN": 1.142, "LDA": 1.12, "PBE0": 1.143, "ωB97M-V": 1.143, "Hartree–Fock": 1.183, "MP2": 1.147, "CCSD(T)": 1.145}, {"member": "Si", "r²SCAN": 1.087, "LDA": 1.07, "PBE0": 1.086, "ωB97M-V": 1.085, "Hartree–Fock": 1.121, "MP2": 1.088, "CCSD(T)": 1.09}, {"member": "P", "r²SCAN": 1.052, "LDA": 1.035, "PBE0": 1.05, "ωB97M-V": 1.046, "Hartree–Fock": 1.086, "MP2": 1.05, "CCSD(T)": 1.053}, {"member": "S", "r²SCAN": 1.049, "LDA": 1.033, "PBE0": 1.048, "ωB97M-V": 1.047, "Hartree–Fock": 1.082, "MP2": 1.048, "CCSD(T)": 1.052}, {"member": "Cl", "r²SCAN": 1.075, "LDA": 1.058, "PBE0": 1.074, "ωB97M-V": 1.077, "Hartree–Fock": 1.11, "MP2": 1.077, "CCSD(T)": 1.081}, {"member": "Ar", "r²SCAN": 1.204, "LDA": 1.17, "PBE0": 1.2, "ωB97M-V": 1.207, "Hartree–Fock": 1.284, "MP2": 1.215, "CCSD(T)": 1.218}, {"member": "K", "r²SCAN": 1.178, "LDA": 1.142, "PBE0": 1.176, "ωB97M-V": 1.18, "Hartree–Fock": 1.303, "MP2": 1.19, "CCSD(T)": 1.197}, {"member": "Ca", "r²SCAN": 1.145, "LDA": 1.117, "PBE0": 1.149, "ωB97M-V": 1.158, "Hartree–Fock": 1.259, "MP2": 1.168, "CCSD(T)": 1.179}, {"member": "Sc", "r²SCAN": 1.083, "LDA": 1.055, "PBE0": 1.081, "ωB97M-V": 1.084, "Hartree–Fock": 1.158, "MP2": 1.085, "CCSD(T)": 1.096}, {"member": "Ti", "r²SCAN": 1.057, "LDA": 1.029, "PBE0": 1.051, "ωB97M-V": 1.055, "Hartree–Fock": 1.114, "MP2": 1.052, "CCSD(T)": 1.062}, {"member": "V", "r²SCAN": 1.048, "LDA": 1.024, "PBE0": 1.046, "ωB97M-V": 1.046, "Hartree–Fock": 1.111, "MP2": 1.042, "CCSD(T)": 1.053}, {"member": "Cr", "r²SCAN": 1.054, "LDA": 1.026, "PBE0": 1.052, "ωB97M-V": 1.051, "Hartree–Fock": 1.132, "MP2": 1.048, "CCSD(T)": 1.057}, {"member": "Mn", "r²SCAN": 1.057, "LDA": 1.027, "PBE0": 1.062, "ωB97M-V": 1.066, "Hartree–Fock": 1.202, "MP2": 1.056, "CCSD(T)": 1.076}, {"member": "Fe", "r²SCAN": 1.045, "LDA": 1.012, "PBE0": 1.05, "ωB97M-V": 1.052, "Hartree–Fock": 1.183, "MP2": 1.03, "CCSD(T)": 1.057}, {"member": "Co", "r²SCAN": 1.058, "LDA": 1.024, "PBE0": 1.064, "ωB97M-V": 1.067, "Hartree–Fock": 1.191, "MP2": 1.037, "CCSD(T)": 1.065}, {"member": "Ni", "r²SCAN": 1.077, "LDA": 1.054, "PBE0": 1.084, "ωB97M-V": 1.088, "Hartree–Fock": 1.206, "MP2": 1.076, "CCSD(T)": 1.09}, {"member": "Cu", "r²SCAN": 1.133, "LDA": 1.113, "PBE0": 1.142, "ωB97M-V": 1.144, "Hartree–Fock": 1.219, "MP2": 1.147, "CCSD(T)": 1.15}, {"member": "Zn", "r²SCAN": 1.205, "LDA": 1.182, "PBE0": 1.213, "ωB97M-V": 1.217, "Hartree–Fock": 1.279, "MP2": 1.209, "CCSD(T)": 1.221}, {"member": "Ga", "r²SCAN": 1.178, "LDA": 1.152, "PBE0": 1.184, "ωB97M-V": 1.186, "Hartree–Fock": 1.247, "MP2": 1.174, "CCSD(T)": 1.183}, {"member": "Ge", "r²SCAN": 1.16, "LDA": 1.139, "PBE0": 1.162, "ωB97M-V": 1.163, "Hartree–Fock": 1.212, "MP2": 1.163, "CCSD(T)": 1.166}, {"member": "As", "r²SCAN": 1.149, "LDA": 1.128, "PBE0": 1.149, "ωB97M-V": 1.147, "Hartree–Fock": 1.197, "MP2": 1.146, "CCSD(T)": 1.152}, {"member": "Se", "r²SCAN": 1.167, "LDA": 1.147, "PBE0": 1.166, "ωB97M-V": 1.167, "Hartree–Fock": 1.211, "MP2": 1.165, "CCSD(T)": 1.17}, {"member": "Br", "r²SCAN": 1.203, "LDA": 1.183, "PBE0": 1.202, "ωB97M-V": 1.206, "Hartree–Fock": 1.244, "MP2": 1.204, "CCSD(T)": 1.209}, {"member": "Kr", "r²SCAN": 1.322, "LDA": 1.289, "PBE0": 1.317, "ωB97M-V": 1.324, "Hartree–Fock": 1.397, "MP2": 1.328, "CCSD(T)": 1.332}, {"member": "Rb", "r²SCAN": 1.29, "LDA": 1.258, "PBE0": 1.286, "ωB97M-V": 1.29, "Hartree–Fock": 1.39, "MP2": 1.294, "CCSD(T)": 1.302}, {"member": "Sr", "r²SCAN": 1.262, "LDA": 1.24, "PBE0": 1.263, "ωB97M-V": 1.272, "Hartree–Fock": 1.35, "MP2": 1.276, "CCSD(T)": 1.285}, {"member": "Y", "r²SCAN": 1.199, "LDA": 1.175, "PBE0": 1.194, "ωB97M-V": 1.196, "Hartree–Fock": 1.253, "MP2": 1.197, "CCSD(T)": 1.206}, {"member": "Zr", "r²SCAN": 1.166, "LDA": 1.142, "PBE0": 1.159, "ωB97M-V": 1.16, "Hartree–Fock": 1.202, "MP2": 1.16, "CCSD(T)": 1.168}, {"member": "Nb", "r²SCAN": 1.152, "LDA": 1.131, "PBE0": 1.148, "ωB97M-V": 1.146, "Hartree–Fock": 1.192, "MP2": 1.146, "CCSD(T)": 1.151}, {"member": "Mo", "r²SCAN": 1.148, "LDA": 1.124, "PBE0": 1.143, "ωB97M-V": 1.142, "Hartree–Fock": 1.196, "MP2": 1.143, "CCSD(T)": 1.149}, {"member": "Tc", "r²SCAN": 1.13, "LDA": 1.108, "PBE0": 1.127, "ωB97M-V": 1.129, "Hartree–Fock": 1.188, "MP2": 1.131, "CCSD(T)": 1.139}, {"member": "Ru", "r²SCAN": 1.12, "LDA": 1.095, "PBE0": 1.118, "ωB97M-V": 1.116, "Hartree–Fock": 1.174, "MP2": 1.112, "CCSD(T)": 1.122}, {"member": "Rh", "r²SCAN": 1.141, "LDA": 1.113, "PBE0": 1.14, "ωB97M-V": 1.139, "Hartree–Fock": 1.211, "MP2": 1.128, "CCSD(T)": 1.14}, {"member": "Pd", "r²SCAN": 1.201, "LDA": 1.182, "PBE0": 1.208, "ωB97M-V": 1.215, "Hartree–Fock": 1.258, "MP2": 1.205, "CCSD(T)": 1.214}, {"member": "Ag", "r²SCAN": 1.282, "LDA": 1.253, "PBE0": 1.288, "ωB97M-V": 1.293, "Hartree–Fock": 1.371, "MP2": 1.284, "CCSD(T)": 1.293}, {"member": "Cd", "r²SCAN": 1.353, "LDA": 1.322, "PBE0": 1.357, "ωB97M-V": 1.362, "Hartree–Fock": 1.434, "MP2": 1.358, "CCSD(T)": 1.366}, {"member": "In", "r²SCAN": 1.324, "LDA": 1.292, "PBE0": 1.327, "ωB97M-V": 1.329, "Hartree–Fock": 1.41, "MP2": 1.317, "CCSD(T)": 1.327}, {"member": "Sn", "r²SCAN": 1.313, "LDA": 1.286, "PBE0": 1.314, "ωB97M-V": 1.316, "Hartree–Fock": 1.377, "MP2": 1.313, "CCSD(T)": 1.317}, {"member": "Sb", "r²SCAN": 1.313, "LDA": 1.284, "PBE0": 1.31, "ωB97M-V": 1.309, "Hartree–Fock": 1.375, "MP2": 1.304, "CCSD(T)": 1.312}, {"member": "Te", "r²SCAN": 1.324, "LDA": 1.298, "PBE0": 1.321, "ωB97M-V": 1.323, "Hartree–Fock": 1.379, "MP2": 1.318, "CCSD(T)": 1.326}, {"member": "I", "r²SCAN": 1.346, "LDA": 1.323, "PBE0": 1.345, "ωB97M-V": 1.349, "Hartree–Fock": 1.396, "MP2": 1.346, "CCSD(T)": 1.351}, {"member": "Xe", "r²SCAN": 1.431, "LDA": 1.399, "PBE0": 1.427, "ωB97M-V": 1.433, "Hartree–Fock": 1.507, "MP2": 1.436, "CCSD(T)": 1.439}, {"member": "Cs", "r²SCAN": 1.37, "LDA": 1.343, "PBE0": 1.368, "ωB97M-V": 1.371, "Hartree–Fock": 1.457, "MP2": 1.375, "CCSD(T)": 1.381}, {"member": "Ba", "r²SCAN": 1.314, "LDA": 1.297, "PBE0": 1.317, "ωB97M-V": 1.323, "Hartree–Fock": 1.388, "MP2": 1.331, "CCSD(T)": 1.336}, {"member": "La", "r²SCAN": 1.242, "LDA": 1.22, "PBE0": 1.241, "ωB97M-V": 1.24, "Hartree–Fock": 1.301, "MP2": 1.248, "CCSD(T)": 1.255}, {"member": "Lu", "r²SCAN": 1.218, "LDA": 1.197, "PBE0": 1.222, "ωB97M-V": 1.224, "Hartree–Fock": 1.279, "MP2": 1.214, "CCSD(T)": 1.231}, {"member": "Hf", "r²SCAN": 1.195, "LDA": 1.174, "PBE0": 1.194, "ωB97M-V": 1.196, "Hartree–Fock": 1.24, "MP2": 1.186, "CCSD(T)": 1.198}, {"member": "Ta", "r²SCAN": 1.184, "LDA": 1.165, "PBE0": 1.184, "ωB97M-V": 1.187, "Hartree–Fock": 1.228, "MP2": 1.179, "CCSD(T)": 1.188}, {"member": "W", "r²SCAN": 1.182, "LDA": 1.16, "PBE0": 1.18, "ωB97M-V": 1.18, "Hartree–Fock": 1.232, "MP2": 1.174, "CCSD(T)": 1.182}, {"member": "Re", "r²SCAN": 1.181, "LDA": 1.161, "PBE0": 1.182, "ωB97M-V": 1.185, "Hartree–Fock": 1.242, "MP2": 1.179, "CCSD(T)": 1.188}, {"member": "Os", "r²SCAN": 1.168, "LDA": 1.145, "PBE0": 1.166, "ωB97M-V": 1.169, "Hartree–Fock": 1.222, "MP2": 1.161, "CCSD(T)": 1.172}, {"member": "Ir", "r²SCAN": 1.164, "LDA": 1.141, "PBE0": 1.163, "ωB97M-V": 1.165, "Hartree–Fock": 1.22, "MP2": 1.154, "CCSD(T)": 1.165}, {"member": "Pt", "r²SCAN": 1.206, "LDA": 1.184, "PBE0": 1.209, "ωB97M-V": 1.211, "Hartree–Fock": 1.269, "MP2": 1.202, "CCSD(T)": 1.214}, {"member": "Au", "r²SCAN": 1.275, "LDA": 1.253, "PBE0": 1.281, "ωB97M-V": 1.286, "Hartree–Fock": 1.348, "MP2": 1.279, "CCSD(T)": 1.29}, {"member": "Hg", "r²SCAN": 1.372, "LDA": 1.343, "PBE0": 1.376, "ωB97M-V": 1.379, "Hartree–Fock": 1.46, "MP2": 1.376, "CCSD(T)": 1.389}, {"member": "Tl", "r²SCAN": 1.359, "LDA": 1.327, "PBE0": 1.361, "ωB97M-V": 1.363, "Hartree–Fock": 1.454, "MP2": 1.349, "CCSD(T)": 1.365}, {"member": "Pb", "r²SCAN": 1.362, "LDA": 1.333, "PBE0": 1.361, "ωB97M-V": 1.364, "Hartree–Fock": 1.434, "MP2": 1.356, "CCSD(T)": 1.365}, {"member": "Bi", "r²SCAN": 1.372, "LDA": 1.34, "PBE0": 1.368, "ωB97M-V": 1.368, "Hartree–Fock": 1.443, "MP2": 1.361, "CCSD(T)": 1.37}], "agreement": {"margin": 0.005, "all methods but Hartree–Fock": {"on_each_member's_sign": {"agree": 69, "disagree": 0}, "on_each_pair's_order": {"agree": 2196, "disagree": 39, "too_close_to_tell": 111}}, "all methods": {"on_each_member's_sign": {"agree": 69, "disagree": 0}, "on_each_pair's_order": {"agree": 2107, "disagree": 127, "too_close_to_tell": 112}}, "LDA against r²SCAN": {"on_each_member's_sign": {"agree": 69, "disagree": 0}, "on_each_pair's_order": {"agree": 2236, "disagree": 5, "too_close_to_tell": 105}, "mean_difference": -0.0242, "mean_absolute_difference_as_percent_of_the_mean_size": 2.1, "mean_absolute_difference_in_changes_between_members_as_percent_of_their_mean_size": 4.3}, "PBE0 against r²SCAN": {"on_each_member's_sign": {"agree": 69, "disagree": 0}, "on_each_pair's_order": {"agree": 2251, "disagree": 0, "too_close_to_tell": 95}, "mean_difference": -0.000159, "mean_absolute_difference_as_percent_of_the_mean_size": 0.3, "mean_absolute_difference_in_changes_between_members_as_percent_of_their_mean_size": 2.4}, "ωB97M-V against r²SCAN": {"on_each_member's_sign": {"agree": 69, "disagree": 0}, "on_each_pair's_order": {"agree": 2241, "disagree": 3, "too_close_to_tell": 102}, "mean_difference": 0.00174, "mean_absolute_difference_as_percent_of_the_mean_size": 0.4, "mean_absolute_difference_in_changes_between_members_as_percent_of_their_mean_size": 3.6}, "MP2 against r²SCAN": {"on_each_member's_sign": {"agree": 69, "disagree": 0}, "on_each_pair's_order": {"agree": 2235, "disagree": 13, "too_close_to_tell": 98}, "mean_difference": -2.9e-05, "mean_absolute_difference_as_percent_of_the_mean_size": 0.5, "mean_absolute_difference_in_changes_between_members_as_percent_of_their_mean_size": 4.9}, "CCSD(T) against r²SCAN": {"on_each_member's_sign": {"agree": 69, "disagree": 0}, "on_each_pair's_order": {"agree": 2238, "disagree": 10, "too_close_to_tell": 98}, "mean_difference": 0.00761, "mean_absolute_difference_as_percent_of_the_mean_size": 0.7, "mean_absolute_difference_in_changes_between_members_as_percent_of_their_mean_size": 4.2}, "Hartree–Fock against r²SCAN": {"on_each_member's_sign": {"agree": 69, "disagree": 0}, "on_each_pair's_order": {"agree": 2151, "disagree": 85, "too_close_to_tell": 110}, "mean_difference": 0.0646, "mean_absolute_difference_as_percent_of_the_mean_size": 5.6, "mean_absolute_difference_in_changes_between_members_as_percent_of_their_mean_size": 17.5}}}, {"quantity": "the closest approach at 100 eV, in Å", "methods_and_checks": [{"for": ["H", "He", "Li", "Be", "B", "C", "N", "O", "Ne", "Na", "Mg", "Al", "Si", "P", "S", "Cl", "Ar", "K", "Ca", "Sc", "Ti", "V", "Cr", "Mn", "Fe", "Co", "Ni", "Cu", "Zn", "Ga", "Ge", "As", "Se", "Br", "Kr", "Rb", "Sr", "Y", "Zr", "Nb", "Mo", "Ru", "Rh", "Pd", "Ag", "Cd", "In", "Sn", "Sb", "Te", "I", "Xe", "Cs", "Ba", "La", "Lu", "Hf", "Ta", "W", "Re", "Os", "Ir", "Pt", "Au", "Hg", "Tl", "Pb", "Bi"], "about": "All-electron calculations in PySCF, spin-unrestricted, with scalar relativity (spin-free X2C), Gaussian nuclei, density fitting and no spin–orbit coupling. The basis is Dyall's uncontracted all-electron triple-zeta one, to which we added even-tempered diffuse functions, and d and f functions in its gaps. It has no counterpoise correction. Of the functionals, r²SCAN is the main one, and only ωB97M-V has a term for dispersion. At each distance r²SCAN searched the spins and the numbers of filled σ, π, δ and φ orbitals, in the like double-zeta basis, with real orbitals and the symmetry C2v. It moved one electron at a time, tried the neighbouring distances' configurations and orbitals, and tried opposite spins on the two atoms. The other methods ranked up to twelve of its configurations within 2 eV of its lowest, in that basis. Its own lowest few and each of theirs were then run in the triple-zeta basis, where each method gives its lowest. They all start from r²SCAN's orbitals, so they can miss a state that it puts higher or lacks, as where Hartree–Fock would part the two spins further, or slide into another of the same symmetry. No solution's stability was tested, so one may be a saddle point, and too high. For each free atom, up to eight within 2 eV were run in every method. A d-block atom was also run from every high-spin filling of its s and d orbitals, and of their hybrids. Under about 100 eV, Hartree–Fock then made a like search of its own for the pair, and gives the lower of its two results. MP2 and CCSD(T) weren't run on that search's states. The turning point of a head-on collision with that energy in the centre-of-mass frame, by interpolating each method's energies. MP2 and CCSD(T) freeze the inner shells of heavy pairs. Hartree–Fock has no correlation, so it's also tallied apart. Pairs of noble gases missed our check against 26 curves of 14 pairs, which were fitted to the scattering of fast beams between 1954 and 1974, and mostly come from one review (Leonas, Sov. Phys. Usp. 15, 266 (1973)). At the middles of those curves, from 0.4 to 78 eV, r²SCAN's closest approach is off by a mean 5.4% (the mark was 5%, the signed mean is +3.7% and the worst 13%), CCSD(T)'s by 5.4% and the ZBL formula's by 9.7%. In its changes between pairs, of a mean 0.61 Å, r²SCAN is off by 21% (the mark was a third), with the right sign in 219 of the 222 over 0.1 Å. Other pairs are unchecked."}, {"for": ["Tc"], "about": "All-electron calculations in PySCF, spin-unrestricted, with scalar relativity (spin-free X2C), Gaussian nuclei, density fitting and no spin–orbit coupling. The basis is Dyall's uncontracted all-electron triple-zeta one, to which we added even-tempered diffuse functions, and d and f functions in its gaps. It has no counterpoise correction. Of the functionals, r²SCAN is the main one, and only ωB97M-V has a term for dispersion. At each distance r²SCAN searched the spins and the numbers of filled σ, π, δ and φ orbitals, in the like double-zeta basis, with real orbitals and the symmetry C2v. It moved one electron at a time, tried the neighbouring distances' configurations and orbitals, and tried opposite spins on the two atoms. The other methods ranked up to twelve of its configurations within 2 eV of its lowest, in that basis. Its own lowest few and each of theirs were then run in the triple-zeta basis, where each method gives its lowest. They all start from r²SCAN's orbitals, so they can miss a state that it puts higher or lacks, as where Hartree–Fock would part the two spins further, or slide into another of the same symmetry. No solution's stability was tested, so one may be a saddle point, and too high. For each free atom, up to eight within 2 eV were run in every method. A d-block atom was also run from every high-spin filling of its s and d orbitals, and of their hybrids. Under about 100 eV, Hartree–Fock then made a like search of its own for the pair, and gives the lower of its two results. MP2 and CCSD(T) weren't run on that search's states. Since r²SCAN doesn't keep Tc's d⁵s², every method, with MP2 and CCSD(T), was also run under about 15 eV from the free atoms' Hartree–Fock orbitals, with Tc in that state and any spins opposed, and gives its lowest result. The turning point of a head-on collision with that energy in the centre-of-mass frame, by interpolating each method's energies. MP2 and CCSD(T) freeze the inner shells of heavy pairs. Hartree–Fock has no correlation, so it's also tallied apart. Pairs of noble gases missed our check against 26 curves of 14 pairs, which were fitted to the scattering of fast beams between 1954 and 1974, and mostly come from one review (Leonas, Sov. Phys. Usp. 15, 266 (1973)). At the middles of those curves, from 0.4 to 78 eV, r²SCAN's closest approach is off by a mean 5.4% (the mark was 5%, the signed mean is +3.7% and the worst 13%), CCSD(T)'s by 5.4% and the ZBL formula's by 9.7%. In its changes between pairs, of a mean 0.61 Å, r²SCAN is off by 21% (the mark was a third), with the right sign in 219 of the 222 over 0.1 Å. Other pairs are unchecked."}], "members": [{"member": "H", "r²SCAN": 0.293, "LDA": 0.293, "PBE0": 0.293, "ωB97M-V": 0.293, "Hartree–Fock": 0.295, "MP2": 0.293, "CCSD(T)": 0.293}, {"member": "He", "r²SCAN": 0.375, "LDA": 0.373, "PBE0": 0.375, "ωB97M-V": 0.375, "Hartree–Fock": 0.377, "MP2": 0.375, "CCSD(T)": 0.375}, {"member": "Li", "r²SCAN": 0.421, "LDA": 0.418, "PBE0": 0.421, "ωB97M-V": 0.421, "Hartree–Fock": 0.425, "MP2": 0.421, "CCSD(T)": 0.421}, {"member": "Be", "r²SCAN": 0.473, "LDA": 0.469, "PBE0": 0.473, "ωB97M-V": 0.474, "Hartree–Fock": 0.478, "MP2": 0.474, "CCSD(T)": 0.475}, {"member": "B", "r²SCAN": 0.52, "LDA": 0.516, "PBE0": 0.52, "ωB97M-V": 0.52, "Hartree–Fock": 0.526, "MP2": 0.521, "CCSD(T)": 0.522}, {"member": "C", "r²SCAN": 0.542, "LDA": 0.538, "PBE0": 0.541, "ωB97M-V": 0.542, "Hartree–Fock": 0.547, "MP2": 0.542, "CCSD(T)": 0.543}, {"member": "N", "r²SCAN": 0.543, "LDA": 0.54, "PBE0": 0.543, "ωB97M-V": 0.543, "Hartree–Fock": 0.548, "MP2": 0.543, "CCSD(T)": 0.544}, {"member": "O", "r²SCAN": 0.551, "LDA": 0.548, "PBE0": 0.551, "ωB97M-V": 0.551, "Hartree–Fock": 0.554, "MP2": 0.551, "CCSD(T)": 0.552}, {"member": "Ne", "r²SCAN": 0.612, "LDA": 0.609, "PBE0": 0.612, "ωB97M-V": 0.613, "Hartree–Fock": 0.614, "MP2": 0.613, "CCSD(T)": 0.614}, {"member": "Na", "r²SCAN": 0.639, "LDA": 0.634, "PBE0": 0.638, "ωB97M-V": 0.639, "Hartree–Fock": 0.643, "MP2": 0.639, "CCSD(T)": 0.64}, {"member": "Mg", "r²SCAN": 0.659, "LDA": 0.654, "PBE0": 0.658, "ωB97M-V": 0.659, "Hartree–Fock": 0.664, "MP2": 0.659, "CCSD(T)": 0.66}, {"member": "Al", "r²SCAN": 0.675, "LDA": 0.669, "PBE0": 0.674, "ωB97M-V": 0.675, "Hartree–Fock": 0.681, "MP2": 0.675, "CCSD(T)": 0.675}, {"member": "Si", "r²SCAN": 0.699, "LDA": 0.693, "PBE0": 0.698, "ωB97M-V": 0.699, "Hartree–Fock": 0.706, "MP2": 0.699, "CCSD(T)": 0.7}, {"member": "P", "r²SCAN": 0.722, "LDA": 0.716, "PBE0": 0.721, "ωB97M-V": 0.722, "Hartree–Fock": 0.729, "MP2": 0.723, "CCSD(T)": 0.723}, {"member": "S", "r²SCAN": 0.731, "LDA": 0.726, "PBE0": 0.731, "ωB97M-V": 0.731, "Hartree–Fock": 0.737, "MP2": 0.731, "CCSD(T)": 0.732}, {"member": "Cl", "r²SCAN": 0.736, "LDA": 0.731, "PBE0": 0.735, "ωB97M-V": 0.736, "Hartree–Fock": 0.741, "MP2": 0.736, "CCSD(T)": 0.736}, {"member": "Ar", "r²SCAN": 0.748, "LDA": 0.743, "PBE0": 0.747, "ωB97M-V": 0.748, "Hartree–Fock": 0.753, "MP2": 0.748, "CCSD(T)": 0.749}, {"member": "K", "r²SCAN": 0.741, "LDA": 0.736, "PBE0": 0.741, "ωB97M-V": 0.741, "Hartree–Fock": 0.749, "MP2": 0.742, "CCSD(T)": 0.743}, {"member": "Ca", "r²SCAN": 0.736, "LDA": 0.731, "PBE0": 0.736, "ωB97M-V": 0.737, "Hartree–Fock": 0.742, "MP2": 0.738, "CCSD(T)": 0.738}, {"member": "Sc", "r²SCAN": 0.728, "LDA": 0.724, "PBE0": 0.728, "ωB97M-V": 0.729, "Hartree–Fock": 0.735, "MP2": 0.73, "CCSD(T)": 0.731}, {"member": "Ti", "r²SCAN": 0.722, "LDA": 0.717, "PBE0": 0.722, "ωB97M-V": 0.723, "Hartree–Fock": 0.729, "MP2": 0.722, "CCSD(T)": 0.724}, {"member": "V", "r²SCAN": 0.716, "LDA": 0.711, "PBE0": 0.715, "ωB97M-V": 0.716, "Hartree–Fock": 0.722, "MP2": 0.715, "CCSD(T)": 0.717}, {"member": "Cr", "r²SCAN": 0.713, "LDA": 0.708, "PBE0": 0.713, "ωB97M-V": 0.713, "Hartree–Fock": 0.72, "MP2": 0.712, "CCSD(T)": 0.714}, {"member": "Mn", "r²SCAN": 0.708, "LDA": 0.702, "PBE0": 0.708, "ωB97M-V": 0.709, "Hartree–Fock": 0.718, "MP2": 0.706, "CCSD(T)": 0.71}, {"member": "Fe", "r²SCAN": 0.701, "LDA": 0.695, "PBE0": 0.701, "ωB97M-V": 0.702, "Hartree–Fock": 0.711, "MP2": 0.699, "CCSD(T)": 0.702}, {"member": "Co", "r²SCAN": 0.702, "LDA": 0.697, "PBE0": 0.702, "ωB97M-V": 0.703, "Hartree–Fock": 0.709, "MP2": 0.7, "CCSD(T)": 0.702}, {"member": "Ni", "r²SCAN": 0.709, "LDA": 0.705, "PBE0": 0.709, "ωB97M-V": 0.71, "Hartree–Fock": 0.714, "MP2": 0.708, "CCSD(T)": 0.709}, {"member": "Cu", "r²SCAN": 0.726, "LDA": 0.723, "PBE0": 0.727, "ωB97M-V": 0.727, "Hartree–Fock": 0.73, "MP2": 0.728, "CCSD(T)": 0.728}, {"member": "Zn", "r²SCAN": 0.748, "LDA": 0.744, "PBE0": 0.749, "ωB97M-V": 0.749, "Hartree–Fock": 0.753, "MP2": 0.749, "CCSD(T)": 0.75}, {"member": "Ga", "r²SCAN": 0.758, "LDA": 0.753, "PBE0": 0.759, "ωB97M-V": 0.759, "Hartree–Fock": 0.766, "MP2": 0.758, "CCSD(T)": 0.759}, {"member": "Ge", "r²SCAN": 0.779, "LDA": 0.774, "PBE0": 0.78, "ωB97M-V": 0.78, "Hartree–Fock": 0.788, "MP2": 0.779, "CCSD(T)": 0.781}, {"member": "As", "r²SCAN": 0.799, "LDA": 0.793, "PBE0": 0.799, "ωB97M-V": 0.799, "Hartree–Fock": 0.809, "MP2": 0.798, "CCSD(T)": 0.8}, {"member": "Se", "r²SCAN": 0.812, "LDA": 0.806, "PBE0": 0.812, "ωB97M-V": 0.812, "Hartree–Fock": 0.821, "MP2": 0.812, "CCSD(T)": 0.813}, {"member": "Br", "r²SCAN": 0.824, "LDA": 0.819, "PBE0": 0.824, "ωB97M-V": 0.825, "Hartree–Fock": 0.832, "MP2": 0.824, "CCSD(T)": 0.825}, {"member": "Kr", "r²SCAN": 0.842, "LDA": 0.836, "PBE0": 0.841, "ωB97M-V": 0.842, "Hartree–Fock": 0.849, "MP2": 0.842, "CCSD(T)": 0.843}, {"member": "Rb", "r²SCAN": 0.838, "LDA": 0.833, "PBE0": 0.838, "ωB97M-V": 0.839, "Hartree–Fock": 0.846, "MP2": 0.839, "CCSD(T)": 0.84}, {"member": "Sr", "r²SCAN": 0.836, "LDA": 0.832, "PBE0": 0.836, "ωB97M-V": 0.837, "Hartree–Fock": 0.843, "MP2": 0.837, "CCSD(T)": 0.838}, {"member": "Y", "r²SCAN": 0.831, "LDA": 0.826, "PBE0": 0.83, "ωB97M-V": 0.831, "Hartree–Fock": 0.837, "MP2": 0.831, "CCSD(T)": 0.832}, {"member": "Zr", "r²SCAN": 0.825, "LDA": 0.82, "PBE0": 0.825, "ωB97M-V": 0.826, "Hartree–Fock": 0.832, "MP2": 0.826, "CCSD(T)": 0.827}, {"member": "Nb", "r²SCAN": 0.821, "LDA": 0.815, "PBE0": 0.82, "ωB97M-V": 0.82, "Hartree–Fock": 0.826, "MP2": 0.82, "CCSD(T)": 0.821}, {"member": "Mo", "r²SCAN": 0.817, "LDA": 0.812, "PBE0": 0.816, "ωB97M-V": 0.816, "Hartree–Fock": 0.824, "MP2": 0.817, "CCSD(T)": 0.818}, {"member": "Tc", "r²SCAN": 0.81, "LDA": 0.804, "PBE0": 0.809, "ωB97M-V": 0.809, "Hartree–Fock": 0.817, "MP2": 0.809, "CCSD(T)": 0.811}, {"member": "Ru", "r²SCAN": 0.804, "LDA": 0.799, "PBE0": 0.803, "ωB97M-V": 0.804, "Hartree–Fock": 0.81, "MP2": 0.803, "CCSD(T)": 0.805}, {"member": "Rh", "r²SCAN": 0.806, "LDA": 0.801, "PBE0": 0.805, "ωB97M-V": 0.805, "Hartree–Fock": 0.811, "MP2": 0.805, "CCSD(T)": 0.806}, {"member": "Pd", "r²SCAN": 0.817, "LDA": 0.813, "PBE0": 0.817, "ωB97M-V": 0.818, "Hartree–Fock": 0.819, "MP2": 0.818, "CCSD(T)": 0.818}, {"member": "Ag", "r²SCAN": 0.835, "LDA": 0.831, "PBE0": 0.835, "ωB97M-V": 0.836, "Hartree–Fock": 0.84, "MP2": 0.836, "CCSD(T)": 0.836}, {"member": "Cd", "r²SCAN": 0.856, "LDA": 0.85, "PBE0": 0.855, "ωB97M-V": 0.856, "Hartree–Fock": 0.862, "MP2": 0.856, "CCSD(T)": 0.857}, {"member": "In", "r²SCAN": 0.864, "LDA": 0.857, "PBE0": 0.863, "ωB97M-V": 0.864, "Hartree–Fock": 0.872, "MP2": 0.863, "CCSD(T)": 0.865}, {"member": "Sn", "r²SCAN": 0.881, "LDA": 0.874, "PBE0": 0.88, "ωB97M-V": 0.881, "Hartree–Fock": 0.89, "MP2": 0.881, "CCSD(T)": 0.882}, {"member": "Sb", "r²SCAN": 0.897, "LDA": 0.89, "PBE0": 0.896, "ωB97M-V": 0.897, "Hartree–Fock": 0.907, "MP2": 0.898, "CCSD(T)": 0.899}, {"member": "Te", "r²SCAN": 0.909, "LDA": 0.902, "PBE0": 0.908, "ωB97M-V": 0.91, "Hartree–Fock": 0.919, "MP2": 0.909, "CCSD(T)": 0.911}, {"member": "I", "r²SCAN": 0.921, "LDA": 0.915, "PBE0": 0.921, "ωB97M-V": 0.922, "Hartree–Fock": 0.932, "MP2": 0.922, "CCSD(T)": 0.923}, {"member": "Xe", "r²SCAN": 0.934, "LDA": 0.926, "PBE0": 0.933, "ωB97M-V": 0.934, "Hartree–Fock": 0.944, "MP2": 0.934, "CCSD(T)": 0.936}, {"member": "Cs", "r²SCAN": 0.923, "LDA": 0.916, "PBE0": 0.922, "ωB97M-V": 0.923, "Hartree–Fock": 0.936, "MP2": 0.924, "CCSD(T)": 0.926}, {"member": "Ba", "r²SCAN": 0.913, "LDA": 0.907, "PBE0": 0.914, "ωB97M-V": 0.915, "Hartree–Fock": 0.926, "MP2": 0.917, "CCSD(T)": 0.918}, {"member": "La", "r²SCAN": 0.901, "LDA": 0.894, "PBE0": 0.901, "ωB97M-V": 0.901, "Hartree–Fock": 0.915, "MP2": 0.903, "CCSD(T)": 0.905}, {"member": "Lu", "r²SCAN": 0.844, "LDA": 0.839, "PBE0": 0.844, "ωB97M-V": 0.844, "Hartree–Fock": 0.85, "MP2": 0.841, "CCSD(T)": 0.844}, {"member": "Hf", "r²SCAN": 0.847, "LDA": 0.842, "PBE0": 0.847, "ωB97M-V": 0.848, "Hartree–Fock": 0.853, "MP2": 0.845, "CCSD(T)": 0.847}, {"member": "Ta", "r²SCAN": 0.848, "LDA": 0.844, "PBE0": 0.848, "ωB97M-V": 0.849, "Hartree–Fock": 0.854, "MP2": 0.846, "CCSD(T)": 0.849}, {"member": "W", "r²SCAN": 0.85, "LDA": 0.845, "PBE0": 0.85, "ωB97M-V": 0.85, "Hartree–Fock": 0.857, "MP2": 0.848, "CCSD(T)": 0.85}, {"member": "Re", "r²SCAN": 0.85, "LDA": 0.846, "PBE0": 0.85, "ωB97M-V": 0.851, "Hartree–Fock": 0.858, "MP2": 0.849, "CCSD(T)": 0.851}, {"member": "Os", "r²SCAN": 0.847, "LDA": 0.843, "PBE0": 0.847, "ωB97M-V": 0.848, "Hartree–Fock": 0.854, "MP2": 0.846, "CCSD(T)": 0.848}, {"member": "Ir", "r²SCAN": 0.849, "LDA": 0.844, "PBE0": 0.849, "ωB97M-V": 0.849, "Hartree–Fock": 0.855, "MP2": 0.847, "CCSD(T)": 0.849}, {"member": "Pt", "r²SCAN": 0.86, "LDA": 0.856, "PBE0": 0.86, "ωB97M-V": 0.86, "Hartree–Fock": 0.864, "MP2": 0.86, "CCSD(T)": 0.861}, {"member": "Au", "r²SCAN": 0.878, "LDA": 0.874, "PBE0": 0.878, "ωB97M-V": 0.879, "Hartree–Fock": 0.883, "MP2": 0.879, "CCSD(T)": 0.88}, {"member": "Hg", "r²SCAN": 0.901, "LDA": 0.896, "PBE0": 0.9, "ωB97M-V": 0.9, "Hartree–Fock": 0.906, "MP2": 0.901, "CCSD(T)": 0.902}, {"member": "Tl", "r²SCAN": 0.91, "LDA": 0.904, "PBE0": 0.909, "ωB97M-V": 0.91, "Hartree–Fock": 0.918, "MP2": 0.91, "CCSD(T)": 0.911}, {"member": "Pb", "r²SCAN": 0.927, "LDA": 0.92, "PBE0": 0.926, "ωB97M-V": 0.927, "Hartree–Fock": 0.937, "MP2": 0.927, "CCSD(T)": 0.928}, {"member": "Bi", "r²SCAN": 0.944, "LDA": 0.936, "PBE0": 0.943, "ωB97M-V": 0.944, "Hartree–Fock": 0.954, "MP2": 0.944, "CCSD(T)": 0.945}], "agreement": {"margin": 0.005, "all methods but Hartree–Fock": {"on_each_member's_sign": {"agree": 69, "disagree": 0}, "on_each_pair's_order": {"agree": 2258, "disagree": 0, "too_close_to_tell": 88}}, "all methods": {"on_each_member's_sign": {"agree": 69, "disagree": 0}, "on_each_pair's_order": {"agree": 2247, "disagree": 0, "too_close_to_tell": 99}}, "LDA against r²SCAN": {"on_each_member's_sign": {"agree": 69, "disagree": 0}, "on_each_pair's_order": {"agree": 2266, "disagree": 0, "too_close_to_tell": 80}, "mean_difference": -0.00503, "mean_absolute_difference_as_percent_of_the_mean_size": 0.7, "mean_absolute_difference_in_changes_between_members_as_percent_of_their_mean_size": 1.0}, "PBE0 against r²SCAN": {"on_each_member's_sign": {"agree": 69, "disagree": 0}, "on_each_pair's_order": {"agree": 2270, "disagree": 0, "too_close_to_tell": 76}, "mean_difference": -0.000319, "mean_absolute_difference_as_percent_of_the_mean_size": 0.1, "mean_absolute_difference_in_changes_between_members_as_percent_of_their_mean_size": 0.4}, "ωB97M-V against r²SCAN": {"on_each_member's_sign": {"agree": 69, "disagree": 0}, "on_each_pair's_order": {"agree": 2269, "disagree": 0, "too_close_to_tell": 77}, "mean_difference": 0.000333, "mean_absolute_difference_as_percent_of_the_mean_size": 0.1, "mean_absolute_difference_in_changes_between_members_as_percent_of_their_mean_size": 0.4}, "MP2 against r²SCAN": {"on_each_member's_sign": {"agree": 69, "disagree": 0}, "on_each_pair's_order": {"agree": 2266, "disagree": 0, "too_close_to_tell": 80}, "mean_difference": -1.45e-05, "mean_absolute_difference_as_percent_of_the_mean_size": 0.1, "mean_absolute_difference_in_changes_between_members_as_percent_of_their_mean_size": 0.9}, "CCSD(T) against r²SCAN": {"on_each_member's_sign": {"agree": 69, "disagree": 0}, "on_each_pair's_order": {"agree": 2269, "disagree": 0, "too_close_to_tell": 77}, "mean_difference": 0.00123, "mean_absolute_difference_as_percent_of_the_mean_size": 0.2, "mean_absolute_difference_in_changes_between_members_as_percent_of_their_mean_size": 0.7}, "Hartree–Fock against r²SCAN": {"on_each_member's_sign": {"agree": 69, "disagree": 0}, "on_each_pair's_order": {"agree": 2258, "disagree": 0, "too_close_to_tell": 88}, "mean_difference": 0.0068, "mean_absolute_difference_as_percent_of_the_mean_size": 0.9, "mean_absolute_difference_in_changes_between_members_as_percent_of_their_mean_size": 1.9}}}, {"quantity": "the closest approach at 100 eV less the ZBL formula's, in % of that", "methods_and_checks": [{"for": ["H", "He", "Li", "Be", "B", "C", "N", "O", "Ne", "Na", "Mg", "Al", "Si", "P", "S", "Cl", "Ar", "K", "Ca", "Sc", "Ti", "V", "Cr", "Mn", "Fe", "Co", "Ni", "Cu", "Zn", "Ga", "Ge", "As", "Se", "Br", "Kr", "Rb", "Sr", "Y", "Zr", "Nb", "Mo", "Ru", "Rh", "Pd", "Ag", "Cd", "In", "Sn", "Sb", "Te", "I", "Xe", "Cs", "Ba", "La", "Lu", "Hf", "Ta", "W", "Re", "Os", "Ir", "Pt", "Au", "Hg", "Tl", "Pb", "Bi"], "about": "All-electron calculations in PySCF, spin-unrestricted, with scalar relativity (spin-free X2C), Gaussian nuclei, density fitting and no spin–orbit coupling. The basis is Dyall's uncontracted all-electron triple-zeta one, to which we added even-tempered diffuse functions, and d and f functions in its gaps. It has no counterpoise correction. Of the functionals, r²SCAN is the main one, and only ωB97M-V has a term for dispersion. At each distance r²SCAN searched the spins and the numbers of filled σ, π, δ and φ orbitals, in the like double-zeta basis, with real orbitals and the symmetry C2v. It moved one electron at a time, tried the neighbouring distances' configurations and orbitals, and tried opposite spins on the two atoms. The other methods ranked up to twelve of its configurations within 2 eV of its lowest, in that basis. Its own lowest few and each of theirs were then run in the triple-zeta basis, where each method gives its lowest. They all start from r²SCAN's orbitals, so they can miss a state that it puts higher or lacks, as where Hartree–Fock would part the two spins further, or slide into another of the same symmetry. No solution's stability was tested, so one may be a saddle point, and too high. For each free atom, up to eight within 2 eV were run in every method. A d-block atom was also run from every high-spin filling of its s and d orbitals, and of their hybrids. Under about 100 eV, Hartree–Fock then made a like search of its own for the pair, and gives the lower of its two results. MP2 and CCSD(T) weren't run on that search's states. The turning point of a head-on collision with that energy in the centre-of-mass frame, by interpolating each method's energies. MP2 and CCSD(T) freeze the inner shells of heavy pairs. Hartree–Fock has no correlation, so it's also tallied apart. Pairs of noble gases missed our check against 26 curves of 14 pairs, which were fitted to the scattering of fast beams between 1954 and 1974, and mostly come from one review (Leonas, Sov. Phys. Usp. 15, 266 (1973)). At the middles of those curves, from 0.4 to 78 eV, r²SCAN's closest approach is off by a mean 5.4% (the mark was 5%, the signed mean is +3.7% and the worst 13%), CCSD(T)'s by 5.4% and the ZBL formula's by 9.7%. In its changes between pairs, of a mean 0.61 Å, r²SCAN is off by 21% (the mark was a third), with the right sign in 219 of the 222 over 0.1 Å. Other pairs are unchecked."}, {"for": ["Tc"], "about": "All-electron calculations in PySCF, spin-unrestricted, with scalar relativity (spin-free X2C), Gaussian nuclei, density fitting and no spin–orbit coupling. The basis is Dyall's uncontracted all-electron triple-zeta one, to which we added even-tempered diffuse functions, and d and f functions in its gaps. It has no counterpoise correction. Of the functionals, r²SCAN is the main one, and only ωB97M-V has a term for dispersion. At each distance r²SCAN searched the spins and the numbers of filled σ, π, δ and φ orbitals, in the like double-zeta basis, with real orbitals and the symmetry C2v. It moved one electron at a time, tried the neighbouring distances' configurations and orbitals, and tried opposite spins on the two atoms. The other methods ranked up to twelve of its configurations within 2 eV of its lowest, in that basis. Its own lowest few and each of theirs were then run in the triple-zeta basis, where each method gives its lowest. They all start from r²SCAN's orbitals, so they can miss a state that it puts higher or lacks, as where Hartree–Fock would part the two spins further, or slide into another of the same symmetry. No solution's stability was tested, so one may be a saddle point, and too high. For each free atom, up to eight within 2 eV were run in every method. A d-block atom was also run from every high-spin filling of its s and d orbitals, and of their hybrids. Under about 100 eV, Hartree–Fock then made a like search of its own for the pair, and gives the lower of its two results. MP2 and CCSD(T) weren't run on that search's states. Since r²SCAN doesn't keep Tc's d⁵s², every method, with MP2 and CCSD(T), was also run under about 15 eV from the free atoms' Hartree–Fock orbitals, with Tc in that state and any spins opposed, and gives its lowest result. The turning point of a head-on collision with that energy in the centre-of-mass frame, by interpolating each method's energies. MP2 and CCSD(T) freeze the inner shells of heavy pairs. Hartree–Fock has no correlation, so it's also tallied apart. Pairs of noble gases missed our check against 26 curves of 14 pairs, which were fitted to the scattering of fast beams between 1954 and 1974, and mostly come from one review (Leonas, Sov. Phys. Usp. 15, 266 (1973)). At the middles of those curves, from 0.4 to 78 eV, r²SCAN's closest approach is off by a mean 5.4% (the mark was 5%, the signed mean is +3.7% and the worst 13%), CCSD(T)'s by 5.4% and the ZBL formula's by 9.7%. In its changes between pairs, of a mean 0.61 Å, r²SCAN is off by 21% (the mark was a third), with the right sign in 219 of the 222 over 0.1 Å. Other pairs are unchecked."}], "members": [{"member": "H", "r²SCAN": 1.7, "LDA": 1.6, "PBE0": 1.8, "ωB97M-V": 1.7, "Hartree–Fock": 2.5, "MP2": 1.9, "CCSD(T)": 1.9}, {"member": "He", "r²SCAN": -3.0, "LDA": -3.3, "PBE0": -3.0, "ωB97M-V": -3.0, "Hartree–Fock": -2.4, "MP2": -2.9, "CCSD(T)": -2.9}, {"member": "Li", "r²SCAN": -6.2, "LDA": -6.9, "PBE0": -6.2, "ωB97M-V": -6.3, "Hartree–Fock": -5.2, "MP2": -6.2, "CCSD(T)": -6.1}, {"member": "Be", "r²SCAN": -4.3, "LDA": -5.1, "PBE0": -4.3, "ωB97M-V": -4.2, "Hartree–Fock": -3.4, "MP2": -4.2, "CCSD(T)": -3.9}, {"member": "B", "r²SCAN": -2.0, "LDA": -2.9, "PBE0": -2.1, "ωB97M-V": -2.0, "Hartree–Fock": -0.9, "MP2": -2.0, "CCSD(T)": -1.8}, {"member": "C", "r²SCAN": -3.5, "LDA": -4.1, "PBE0": -3.5, "ωB97M-V": -3.5, "Hartree–Fock": -2.5, "MP2": -3.4, "CCSD(T)": -3.3}, {"member": "N", "r²SCAN": -7.4, "LDA": -8.0, "PBE0": -7.5, "ωB97M-V": -7.5, "Hartree–Fock": -6.6, "MP2": -7.4, "CCSD(T)": -7.3}, {"member": "O", "r²SCAN": -9.5, "LDA": -10.1, "PBE0": -9.6, "ωB97M-V": -9.6, "Hartree–Fock": -9.0, "MP2": -9.6, "CCSD(T)": -9.5}, {"member": "Ne", "r²SCAN": -5.4, "LDA": -5.9, "PBE0": -5.5, "ωB97M-V": -5.3, "Hartree–Fock": -5.1, "MP2": -5.2, "CCSD(T)": -5.2}, {"member": "Na", "r²SCAN": -3.7, "LDA": -4.4, "PBE0": -3.8, "ωB97M-V": -3.7, "Hartree–Fock": -3.1, "MP2": -3.7, "CCSD(T)": -3.6}, {"member": "Mg", "r²SCAN": -2.9, "LDA": -3.6, "PBE0": -3.0, "ωB97M-V": -2.8, "Hartree–Fock": -2.1, "MP2": -2.8, "CCSD(T)": -2.7}, {"member": "Al", "r²SCAN": -2.4, "LDA": -3.3, "PBE0": -2.5, "ωB97M-V": -2.5, "Hartree–Fock": -1.5, "MP2": -2.5, "CCSD(T)": -2.4}, {"member": "Si", "r²SCAN": -0.8, "LDA": -1.7, "PBE0": -0.9, "ωB97M-V": -0.8, "Hartree–Fock": 0.2, "MP2": -0.7, "CCSD(T)": -0.7}, {"member": "P", "r²SCAN": 0.8, "LDA": 0.0, "PBE0": 0.7, "ωB97M-V": 0.8, "Hartree–Fock": 1.9, "MP2": 0.9, "CCSD(T)": 1.0}, {"member": "S", "r²SCAN": 0.5, "LDA": -0.1, "PBE0": 0.5, "ωB97M-V": 0.6, "Hartree–Fock": 1.3, "MP2": 0.6, "CCSD(T)": 0.7}, {"member": "Cl", "r²SCAN": -0.2, "LDA": -0.8, "PBE0": -0.3, "ωB97M-V": -0.2, "Hartree–Fock": 0.5, "MP2": -0.2, "CCSD(T)": -0.1}, {"member": "Ar", "r²SCAN": 0.1, "LDA": -0.5, "PBE0": 0.0, "ωB97M-V": 0.1, "Hartree–Fock": 0.8, "MP2": 0.2, "CCSD(T)": 0.2}, {"member": "K", "r²SCAN": -2.0, "LDA": -2.6, "PBE0": -2.0, "ωB97M-V": -1.9, "Hartree–Fock": -1.0, "MP2": -1.8, "CCSD(T)": -1.7}, {"member": "Ca", "r²SCAN": -3.8, "LDA": -4.4, "PBE0": -3.8, "ωB97M-V": -3.6, "Hartree–Fock": -2.9, "MP2": -3.5, "CCSD(T)": -3.4}, {"member": "Sc", "r²SCAN": -5.8, "LDA": -6.4, "PBE0": -5.8, "ωB97M-V": -5.6, "Hartree–Fock": -4.9, "MP2": -5.6, "CCSD(T)": -5.4}, {"member": "Ti", "r²SCAN": -7.5, "LDA": -8.2, "PBE0": -7.6, "ωB97M-V": -7.4, "Hartree–Fock": -6.7, "MP2": -7.4, "CCSD(T)": -7.3}, {"member": "V", "r²SCAN": -9.2, "LDA": -9.7, "PBE0": -9.2, "ωB97M-V": -9.1, "Hartree–Fock": -8.3, "MP2": -9.2, "CCSD(T)": -9.0}, {"member": "Cr", "r²SCAN": -10.3, "LDA": -10.9, "PBE0": -10.4, "ωB97M-V": -10.3, "Hartree–Fock": -9.4, "MP2": -10.4, "CCSD(T)": -10.2}, {"member": "Mn", "r²SCAN": -11.7, "LDA": -12.4, "PBE0": -11.7, "ωB97M-V": -11.6, "Hartree–Fock": -10.4, "MP2": -11.9, "CCSD(T)": -11.4}, {"member": "Fe", "r²SCAN": -13.3, "LDA": -13.9, "PBE0": -13.3, "ωB97M-V": -13.2, "Hartree–Fock": -12.1, "MP2": -13.5, "CCSD(T)": -13.1}, {"member": "Co", "r²SCAN": -13.8, "LDA": -14.4, "PBE0": -13.8, "ωB97M-V": -13.7, "Hartree–Fock": -12.9, "MP2": -14.0, "CCSD(T)": -13.8}, {"member": "Ni", "r²SCAN": -13.6, "LDA": -14.0, "PBE0": -13.6, "ωB97M-V": -13.5, "Hartree–Fock": -12.9, "MP2": -13.6, "CCSD(T)": -13.5}, {"member": "Cu", "r²SCAN": -12.1, "LDA": -12.4, "PBE0": -12.0, "ωB97M-V": -12.0, "Hartree–Fock": -11.6, "MP2": -11.8, "CCSD(T)": -11.9}, {"member": "Zn", "r²SCAN": -10.0, "LDA": -10.5, "PBE0": -10.0, "ωB97M-V": -9.9, "Hartree–Fock": -9.4, "MP2": -9.9, "CCSD(T)": -9.8}, {"member": "Ga", "r²SCAN": -9.4, "LDA": -10.0, "PBE0": -9.3, "ωB97M-V": -9.3, "Hartree–Fock": -8.5, "MP2": -9.4, "CCSD(T)": -9.3}, {"member": "Ge", "r²SCAN": -7.4, "LDA": -8.1, "PBE0": -7.4, "ωB97M-V": -7.3, "Hartree–Fock": -6.4, "MP2": -7.4, "CCSD(T)": -7.3}, {"member": "As", "r²SCAN": -5.6, "LDA": -6.4, "PBE0": -5.7, "ωB97M-V": -5.6, "Hartree–Fock": -4.5, "MP2": -5.7, "CCSD(T)": -5.5}, {"member": "Se", "r²SCAN": -4.6, "LDA": -5.3, "PBE0": -4.7, "ωB97M-V": -4.6, "Hartree–Fock": -3.6, "MP2": -4.7, "CCSD(T)": -4.5}, {"member": "Br", "r²SCAN": -3.7, "LDA": -4.3, "PBE0": -3.8, "ωB97M-V": -3.6, "Hartree–Fock": -2.9, "MP2": -3.7, "CCSD(T)": -3.6}, {"member": "Kr", "r²SCAN": -2.2, "LDA": -2.9, "PBE0": -2.3, "ωB97M-V": -2.2, "Hartree–Fock": -1.4, "MP2": -2.2, "CCSD(T)": -2.1}, {"member": "Rb", "r²SCAN": -3.1, "LDA": -3.7, "PBE0": -3.2, "ωB97M-V": -3.1, "Hartree–Fock": -2.2, "MP2": -3.0, "CCSD(T)": -2.9}, {"member": "Sr", "r²SCAN": -3.8, "LDA": -4.3, "PBE0": -3.9, "ωB97M-V": -3.7, "Hartree–Fock": -3.0, "MP2": -3.7, "CCSD(T)": -3.6}, {"member": "Y", "r²SCAN": -4.9, "LDA": -5.5, "PBE0": -5.0, "ωB97M-V": -4.9, "Hartree–Fock": -4.1, "MP2": -4.9, "CCSD(T)": -4.8}, {"member": "Zr", "r²SCAN": -5.9, "LDA": -6.5, "PBE0": -6.0, "ωB97M-V": -5.9, "Hartree–Fock": -5.2, "MP2": -5.8, "CCSD(T)": -5.7}, {"member": "Nb", "r²SCAN": -6.9, "LDA": -7.5, "PBE0": -7.0, "ωB97M-V": -7.0, "Hartree–Fock": -6.2, "MP2": -6.9, "CCSD(T)": -6.8}, {"member": "Mo", "r²SCAN": -7.6, "LDA": -8.2, "PBE0": -7.7, "ωB97M-V": -7.7, "Hartree–Fock": -6.9, "MP2": -7.7, "CCSD(T)": -7.6}, {"member": "Tc", "r²SCAN": -8.9, "LDA": -9.5, "PBE0": -9.0, "ωB97M-V": -9.0, "Hartree–Fock": -8.0, "MP2": -8.9, "CCSD(T)": -8.7}, {"member": "Ru", "r²SCAN": -9.9, "LDA": -10.4, "PBE0": -9.9, "ωB97M-V": -9.9, "Hartree–Fock": -9.2, "MP2": -9.9, "CCSD(T)": -9.8}, {"member": "Rh", "r²SCAN": -10.0, "LDA": -10.6, "PBE0": -10.1, "ωB97M-V": -10.1, "Hartree–Fock": -9.5, "MP2": -10.1, "CCSD(T)": -10.0}, {"member": "Pd", "r²SCAN": -9.1, "LDA": -9.5, "PBE0": -9.1, "ωB97M-V": -9.0, "Hartree–Fock": -8.9, "MP2": -9.0, "CCSD(T)": -9.0}, {"member": "Ag", "r²SCAN": -7.4, "LDA": -7.9, "PBE0": -7.4, "ωB97M-V": -7.4, "Hartree–Fock": -6.9, "MP2": -7.4, "CCSD(T)": -7.3}, {"member": "Cd", "r²SCAN": -5.5, "LDA": -6.1, "PBE0": -5.5, "ωB97M-V": -5.5, "Hartree–Fock": -4.8, "MP2": -5.5, "CCSD(T)": -5.3}, {"member": "In", "r²SCAN": -5.0, "LDA": -5.6, "PBE0": -5.0, "ωB97M-V": -4.9, "Hartree–Fock": -4.0, "MP2": -5.0, "CCSD(T)": -4.8}, {"member": "Sn", "r²SCAN": -3.4, "LDA": -4.1, "PBE0": -3.5, "ωB97M-V": -3.4, "Hartree–Fock": -2.4, "MP2": -3.4, "CCSD(T)": -3.2}, {"member": "Sb", "r²SCAN": -1.9, "LDA": -2.7, "PBE0": -2.0, "ωB97M-V": -1.9, "Hartree–Fock": -0.8, "MP2": -1.8, "CCSD(T)": -1.7}, {"member": "Te", "r²SCAN": -1.0, "LDA": -1.7, "PBE0": -1.0, "ωB97M-V": -0.8, "Hartree–Fock": 0.2, "MP2": -0.9, "CCSD(T)": -0.7}, {"member": "I", "r²SCAN": 0.1, "LDA": -0.6, "PBE0": 0.0, "ωB97M-V": 0.2, "Hartree–Fock": 1.2, "MP2": 0.1, "CCSD(T)": 0.3}, {"member": "Xe", "r²SCAN": 1.1, "LDA": 0.4, "PBE0": 1.1, "ωB97M-V": 1.2, "Hartree–Fock": 2.3, "MP2": 1.2, "CCSD(T)": 1.4}, {"member": "Cs", "r²SCAN": -0.4, "LDA": -1.1, "PBE0": -0.4, "ωB97M-V": -0.3, "Hartree–Fock": 1.1, "MP2": -0.2, "CCSD(T)": 0.0}, {"member": "Ba", "r²SCAN": -1.7, "LDA": -2.3, "PBE0": -1.6, "ωB97M-V": -1.4, "Hartree–Fock": -0.2, "MP2": -1.3, "CCSD(T)": -1.1}, {"member": "La", "r²SCAN": -3.3, "LDA": -4.0, "PBE0": -3.3, "ωB97M-V": -3.2, "Hartree–Fock": -1.8, "MP2": -3.0, "CCSD(T)": -2.8}, {"member": "Lu", "r²SCAN": -12.4, "LDA": -12.9, "PBE0": -12.4, "ωB97M-V": -12.3, "Hartree–Fock": -11.7, "MP2": -12.6, "CCSD(T)": -12.4}, {"member": "Hf", "r²SCAN": -12.2, "LDA": -12.7, "PBE0": -12.2, "ωB97M-V": -12.2, "Hartree–Fock": -11.6, "MP2": -12.5, "CCSD(T)": -12.3}, {"member": "Ta", "r²SCAN": -12.3, "LDA": -12.8, "PBE0": -12.3, "ωB97M-V": -12.2, "Hartree–Fock": -11.7, "MP2": -12.5, "CCSD(T)": -12.2}, {"member": "W", "r²SCAN": -12.2, "LDA": -12.8, "PBE0": -12.3, "ωB97M-V": -12.3, "Hartree–Fock": -11.5, "MP2": -12.5, "CCSD(T)": -12.3}, {"member": "Re", "r²SCAN": -12.4, "LDA": -12.9, "PBE0": -12.4, "ωB97M-V": -12.3, "Hartree–Fock": -11.6, "MP2": -12.5, "CCSD(T)": -12.3}, {"member": "Os", "r²SCAN": -12.9, "LDA": -13.4, "PBE0": -12.9, "ωB97M-V": -12.8, "Hartree–Fock": -12.2, "MP2": -13.0, "CCSD(T)": -12.8}, {"member": "Ir", "r²SCAN": -12.8, "LDA": -13.3, "PBE0": -12.9, "ωB97M-V": -12.8, "Hartree–Fock": -12.2, "MP2": -13.0, "CCSD(T)": -12.9}, {"member": "Pt", "r²SCAN": -11.9, "LDA": -12.4, "PBE0": -11.9, "ωB97M-V": -11.9, "Hartree–Fock": -11.4, "MP2": -11.9, "CCSD(T)": -11.8}, {"member": "Au", "r²SCAN": -10.2, "LDA": -10.7, "PBE0": -10.2, "ωB97M-V": -10.2, "Hartree–Fock": -9.7, "MP2": -10.2, "CCSD(T)": -10.1}, {"member": "Hg", "r²SCAN": -8.1, "LDA": -8.6, "PBE0": -8.1, "ωB97M-V": -8.1, "Hartree–Fock": -7.5, "MP2": -8.0, "CCSD(T)": -7.9}, {"member": "Tl", "r²SCAN": -7.3, "LDA": -7.9, "PBE0": -7.3, "ωB97M-V": -7.3, "Hartree–Fock": -6.5, "MP2": -7.3, "CCSD(T)": -7.2}, {"member": "Pb", "r²SCAN": -5.7, "LDA": -6.4, "PBE0": -5.8, "ωB97M-V": -5.7, "Hartree–Fock": -4.7, "MP2": -5.7, "CCSD(T)": -5.6}, {"member": "Bi", "r²SCAN": -4.2, "LDA": -4.9, "PBE0": -4.3, "ωB97M-V": -4.2, "Hartree–Fock": -3.1, "MP2": -4.1, "CCSD(T)": -4.0}], "agreement": {"margin": 0.5, "all methods but Hartree–Fock": {"on_each_member's_sign": {"agree": 62, "disagree": 0, "too_close_to_tell": 7}, "on_each_pair's_order": {"agree": 2140, "disagree": 0, "too_close_to_tell": 206}}, "all methods": {"on_each_member's_sign": {"agree": 59, "disagree": 2, "too_close_to_tell": 8}, "on_each_pair's_order": {"agree": 2121, "disagree": 1, "too_close_to_tell": 224}}, "LDA against r²SCAN": {"on_each_member's_sign": {"agree": 62, "disagree": 0, "too_close_to_tell": 7}, "on_each_pair's_order": {"agree": 2158, "disagree": 0, "too_close_to_tell": 188}, "mean_difference": -0.604, "mean_absolute_difference_as_percent_of_the_mean_size": 9.6, "mean_absolute_difference_in_changes_between_members_as_percent_of_their_mean_size": 2.8}, "PBE0 against r²SCAN": {"on_each_member's_sign": {"agree": 64, "disagree": 0, "too_close_to_tell": 5}, "on_each_pair's_order": {"agree": 2168, "disagree": 0, "too_close_to_tell": 178}, "mean_difference": -0.0406, "mean_absolute_difference_as_percent_of_the_mean_size": 0.8, "mean_absolute_difference_in_changes_between_members_as_percent_of_their_mean_size": 1.2}, "ωB97M-V against r²SCAN": {"on_each_member's_sign": {"agree": 64, "disagree": 0, "too_close_to_tell": 5}, "on_each_pair's_order": {"agree": 2166, "disagree": 0, "too_close_to_tell": 180}, "mean_difference": 0.0391, "mean_absolute_difference_as_percent_of_the_mean_size": 1.0, "mean_absolute_difference_in_changes_between_members_as_percent_of_their_mean_size": 1.7}, "MP2 against r²SCAN": {"on_each_member's_sign": {"agree": 64, "disagree": 0, "too_close_to_tell": 5}, "on_each_pair's_order": {"agree": 2158, "disagree": 0, "too_close_to_tell": 188}, "mean_difference": 0.0217, "mean_absolute_difference_as_percent_of_the_mean_size": 1.6, "mean_absolute_difference_in_changes_between_members_as_percent_of_their_mean_size": 3.0}, "CCSD(T) against r²SCAN": {"on_each_member's_sign": {"agree": 64, "disagree": 0, "too_close_to_tell": 5}, "on_each_pair's_order": {"agree": 2160, "disagree": 0, "too_close_to_tell": 186}, "mean_difference": 0.158, "mean_absolute_difference_as_percent_of_the_mean_size": 2.6, "mean_absolute_difference_in_changes_between_members_as_percent_of_their_mean_size": 2.6}, "Hartree–Fock against r²SCAN": {"on_each_member's_sign": {"agree": 61, "disagree": 0, "too_close_to_tell": 8}, "on_each_pair's_order": {"agree": 2145, "disagree": 0, "too_close_to_tell": 201}, "mean_difference": 0.843, "mean_absolute_difference_as_percent_of_the_mean_size": 13.4, "mean_absolute_difference_in_changes_between_members_as_percent_of_their_mean_size": 5.8}}}, {"quantity": "the closest approach at 1000 eV, in Å", "methods_and_checks": [{"for": ["H", "He", "Li", "Be", "B", "C", "N", "O", "Ne", "Na", "Mg", "Al", "Si", "P", "S", "Cl", "Ar", "K", "Ca", "Sc", "Ti", "V", "Cr", "Mn", "Fe", "Co", "Ni", "Cu", "Zn", "Ga", "Ge", "As", "Se", "Br", "Kr", "Rb", "Sr", "Y", "Zr", "Nb", "Mo", "Ru", "Rh", "Pd", "Ag", "Cd", "In", "Sn", "Sb", "Te", "I", "Xe", "Cs", "Ba", "La", "Lu", "Hf", "Ta", "W", "Re", "Os", "Ir", "Pt", "Au", "Hg", "Tl", "Pb", "Bi"], "about": "All-electron calculations in PySCF, spin-unrestricted, with scalar relativity (spin-free X2C), Gaussian nuclei, density fitting and no spin–orbit coupling. The basis is Dyall's uncontracted all-electron triple-zeta one, to which we added even-tempered diffuse functions, and d and f functions in its gaps. It has no counterpoise correction. Of the functionals, r²SCAN is the main one, and only ωB97M-V has a term for dispersion. At each distance r²SCAN searched the spins and the numbers of filled σ, π, δ and φ orbitals, in the like double-zeta basis, with real orbitals and the symmetry C2v. It moved one electron at a time, tried the neighbouring distances' configurations and orbitals, and tried opposite spins on the two atoms. The other methods ranked up to twelve of its configurations within 2 eV of its lowest, in that basis. Its own lowest few and each of theirs were then run in the triple-zeta basis, where each method gives its lowest. They all start from r²SCAN's orbitals, so they can miss a state that it puts higher or lacks, as where Hartree–Fock would part the two spins further, or slide into another of the same symmetry. No solution's stability was tested, so one may be a saddle point, and too high. For each free atom, up to eight within 2 eV were run in every method. A d-block atom was also run from every high-spin filling of its s and d orbitals, and of their hybrids. Under about 100 eV, Hartree–Fock then made a like search of its own for the pair, and gives the lower of its two results. MP2 and CCSD(T) weren't run on that search's states. The turning point of a head-on collision with that energy in the centre-of-mass frame, by interpolating each method's energies. MP2 and CCSD(T) freeze the inner shells of heavy pairs. Hartree–Fock has no correlation, so it's also tallied apart. Pairs of noble gases missed our check against 26 curves of 14 pairs, which were fitted to the scattering of fast beams between 1954 and 1974, and mostly come from one review (Leonas, Sov. Phys. Usp. 15, 266 (1973)). At the middles of those curves, from 0.4 to 78 eV, r²SCAN's closest approach is off by a mean 5.4% (the mark was 5%, the signed mean is +3.7% and the worst 13%), CCSD(T)'s by 5.4% and the ZBL formula's by 9.7%. In its changes between pairs, of a mean 0.61 Å, r²SCAN is off by 21% (the mark was a third), with the right sign in 219 of the 222 over 0.1 Å. Other pairs are unchecked."}, {"for": ["Tc"], "about": "All-electron calculations in PySCF, spin-unrestricted, with scalar relativity (spin-free X2C), Gaussian nuclei, density fitting and no spin–orbit coupling. The basis is Dyall's uncontracted all-electron triple-zeta one, to which we added even-tempered diffuse functions, and d and f functions in its gaps. It has no counterpoise correction. Of the functionals, r²SCAN is the main one, and only ωB97M-V has a term for dispersion. At each distance r²SCAN searched the spins and the numbers of filled σ, π, δ and φ orbitals, in the like double-zeta basis, with real orbitals and the symmetry C2v. It moved one electron at a time, tried the neighbouring distances' configurations and orbitals, and tried opposite spins on the two atoms. The other methods ranked up to twelve of its configurations within 2 eV of its lowest, in that basis. Its own lowest few and each of theirs were then run in the triple-zeta basis, where each method gives its lowest. They all start from r²SCAN's orbitals, so they can miss a state that it puts higher or lacks, as where Hartree–Fock would part the two spins further, or slide into another of the same symmetry. No solution's stability was tested, so one may be a saddle point, and too high. For each free atom, up to eight within 2 eV were run in every method. A d-block atom was also run from every high-spin filling of its s and d orbitals, and of their hybrids. Under about 100 eV, Hartree–Fock then made a like search of its own for the pair, and gives the lower of its two results. MP2 and CCSD(T) weren't run on that search's states. Since r²SCAN doesn't keep Tc's d⁵s², every method, with MP2 and CCSD(T), was also run under about 15 eV from the free atoms' Hartree–Fock orbitals, with Tc in that state and any spins opposed, and gives its lowest result. The turning point of a head-on collision with that energy in the centre-of-mass frame, by interpolating each method's energies. MP2 and CCSD(T) freeze the inner shells of heavy pairs. Hartree–Fock has no correlation, so it's also tallied apart. Pairs of noble gases missed our check against 26 curves of 14 pairs, which were fitted to the scattering of fast beams between 1954 and 1974, and mostly come from one review (Leonas, Sov. Phys. Usp. 15, 266 (1973)). At the middles of those curves, from 0.4 to 78 eV, r²SCAN's closest approach is off by a mean 5.4% (the mark was 5%, the signed mean is +3.7% and the worst 13%), CCSD(T)'s by 5.4% and the ZBL formula's by 9.7%. In its changes between pairs, of a mean 0.61 Å, r²SCAN is off by 21% (the mark was a third), with the right sign in 219 of the 222 over 0.1 Å. Other pairs are unchecked."}], "members": [{"member": "H", "r²SCAN": 0.07, "LDA": 0.07, "PBE0": 0.07, "ωB97M-V": 0.07, "Hartree–Fock": 0.07, "MP2": 0.07, "CCSD(T)": 0.07}, {"member": "He", "r²SCAN": 0.114, "LDA": 0.114, "PBE0": 0.114, "ωB97M-V": 0.114, "Hartree–Fock": 0.114, "MP2": 0.114, "CCSD(T)": 0.114}, {"member": "Li", "r²SCAN": 0.146, "LDA": 0.146, "PBE0": 0.146, "ωB97M-V": 0.146, "Hartree–Fock": 0.146, "MP2": 0.146, "CCSD(T)": 0.146}, {"member": "Be", "r²SCAN": 0.17, "LDA": 0.17, "PBE0": 0.17, "ωB97M-V": 0.17, "Hartree–Fock": 0.17, "MP2": 0.17, "CCSD(T)": 0.17}, {"member": "B", "r²SCAN": 0.189, "LDA": 0.188, "PBE0": 0.189, "ωB97M-V": 0.189, "Hartree–Fock": 0.189, "MP2": 0.189, "CCSD(T)": 0.189}, {"member": "C", "r²SCAN": 0.204, "LDA": 0.204, "PBE0": 0.204, "ωB97M-V": 0.204, "Hartree–Fock": 0.205, "MP2": 0.204, "CCSD(T)": 0.205}, {"member": "N", "r²SCAN": 0.219, "LDA": 0.218, "PBE0": 0.219, "ωB97M-V": 0.219, "Hartree–Fock": 0.219, "MP2": 0.219, "CCSD(T)": 0.219}, {"member": "O", "r²SCAN": 0.233, "LDA": 0.232, "PBE0": 0.233, "ωB97M-V": 0.233, "Hartree–Fock": 0.233, "MP2": 0.233, "CCSD(T)": 0.233}, {"member": "Ne", "r²SCAN": 0.264, "LDA": 0.263, "PBE0": 0.264, "ωB97M-V": 0.264, "Hartree–Fock": 0.264, "MP2": 0.264, "CCSD(T)": 0.264}, {"member": "Na", "r²SCAN": 0.277, "LDA": 0.276, "PBE0": 0.277, "ωB97M-V": 0.277, "Hartree–Fock": 0.278, "MP2": 0.277, "CCSD(T)": 0.277}, {"member": "Mg", "r²SCAN": 0.288, "LDA": 0.288, "PBE0": 0.288, "ωB97M-V": 0.288, "Hartree–Fock": 0.289, "MP2": 0.288, "CCSD(T)": 0.289}, {"member": "Al", "r²SCAN": 0.297, "LDA": 0.297, "PBE0": 0.297, "ωB97M-V": 0.297, "Hartree–Fock": 0.298, "MP2": 0.297, "CCSD(T)": 0.297}, {"member": "Si", "r²SCAN": 0.305, "LDA": 0.304, "PBE0": 0.305, "ωB97M-V": 0.305, "Hartree–Fock": 0.306, "MP2": 0.305, "CCSD(T)": 0.305}, {"member": "P", "r²SCAN": 0.312, "LDA": 0.311, "PBE0": 0.312, "ωB97M-V": 0.312, "Hartree–Fock": 0.312, "MP2": 0.312, "CCSD(T)": 0.312}, {"member": "S", "r²SCAN": 0.317, "LDA": 0.317, "PBE0": 0.317, "ωB97M-V": 0.317, "Hartree–Fock": 0.318, "MP2": 0.317, "CCSD(T)": 0.318}, {"member": "Cl", "r²SCAN": 0.323, "LDA": 0.322, "PBE0": 0.323, "ωB97M-V": 0.323, "Hartree–Fock": 0.324, "MP2": 0.323, "CCSD(T)": 0.323}, {"member": "Ar", "r²SCAN": 0.329, "LDA": 0.328, "PBE0": 0.329, "ωB97M-V": 0.329, "Hartree–Fock": 0.33, "MP2": 0.329, "CCSD(T)": 0.329}, {"member": "K", "r²SCAN": 0.334, "LDA": 0.333, "PBE0": 0.334, "ωB97M-V": 0.334, "Hartree–Fock": 0.335, "MP2": 0.334, "CCSD(T)": 0.334}, {"member": "Ca", "r²SCAN": 0.338, "LDA": 0.337, "PBE0": 0.338, "ωB97M-V": 0.338, "Hartree–Fock": 0.339, "MP2": 0.338, "CCSD(T)": 0.338}, {"member": "Sc", "r²SCAN": 0.341, "LDA": 0.34, "PBE0": 0.341, "ωB97M-V": 0.342, "Hartree–Fock": 0.342, "MP2": 0.341, "CCSD(T)": 0.342}, {"member": "Ti", "r²SCAN": 0.344, "LDA": 0.344, "PBE0": 0.344, "ωB97M-V": 0.345, "Hartree–Fock": 0.346, "MP2": 0.344, "CCSD(T)": 0.345}, {"member": "V", "r²SCAN": 0.347, "LDA": 0.346, "PBE0": 0.347, "ωB97M-V": 0.347, "Hartree–Fock": 0.348, "MP2": 0.347, "CCSD(T)": 0.347}, {"member": "Cr", "r²SCAN": 0.35, "LDA": 0.349, "PBE0": 0.35, "ωB97M-V": 0.35, "Hartree–Fock": 0.351, "MP2": 0.35, "CCSD(T)": 0.35}, {"member": "Mn", "r²SCAN": 0.353, "LDA": 0.352, "PBE0": 0.353, "ωB97M-V": 0.353, "Hartree–Fock": 0.354, "MP2": 0.353, "CCSD(T)": 0.353}, {"member": "Fe", "r²SCAN": 0.356, "LDA": 0.355, "PBE0": 0.356, "ωB97M-V": 0.356, "Hartree–Fock": 0.357, "MP2": 0.356, "CCSD(T)": 0.356}, {"member": "Co", "r²SCAN": 0.36, "LDA": 0.359, "PBE0": 0.36, "ωB97M-V": 0.36, "Hartree–Fock": 0.36, "MP2": 0.36, "CCSD(T)": 0.36}, {"member": "Ni", "r²SCAN": 0.365, "LDA": 0.364, "PBE0": 0.365, "ωB97M-V": 0.365, "Hartree–Fock": 0.365, "MP2": 0.365, "CCSD(T)": 0.365}, {"member": "Cu", "r²SCAN": 0.37, "LDA": 0.369, "PBE0": 0.37, "ωB97M-V": 0.37, "Hartree–Fock": 0.37, "MP2": 0.37, "CCSD(T)": 0.37}, {"member": "Zn", "r²SCAN": 0.376, "LDA": 0.375, "PBE0": 0.376, "ωB97M-V": 0.376, "Hartree–Fock": 0.376, "MP2": 0.376, "CCSD(T)": 0.376}, {"member": "Ga", "r²SCAN": 0.379, "LDA": 0.379, "PBE0": 0.379, "ωB97M-V": 0.38, "Hartree–Fock": 0.38, "MP2": 0.38, "CCSD(T)": 0.38}, {"member": "Ge", "r²SCAN": 0.384, "LDA": 0.383, "PBE0": 0.384, "ωB97M-V": 0.384, "Hartree–Fock": 0.384, "MP2": 0.384, "CCSD(T)": 0.384}, {"member": "As", "r²SCAN": 0.388, "LDA": 0.388, "PBE0": 0.388, "ωB97M-V": 0.388, "Hartree–Fock": 0.389, "MP2": 0.388, "CCSD(T)": 0.388}, {"member": "Se", "r²SCAN": 0.393, "LDA": 0.393, "PBE0": 0.393, "ωB97M-V": 0.393, "Hartree–Fock": 0.394, "MP2": 0.393, "CCSD(T)": 0.393}, {"member": "Br", "r²SCAN": 0.399, "LDA": 0.398, "PBE0": 0.399, "ωB97M-V": 0.399, "Hartree–Fock": 0.399, "MP2": 0.399, "CCSD(T)": 0.399}, {"member": "Kr", "r²SCAN": 0.404, "LDA": 0.403, "PBE0": 0.404, "ωB97M-V": 0.404, "Hartree–Fock": 0.405, "MP2": 0.404, "CCSD(T)": 0.404}, {"member": "Rb", "r²SCAN": 0.408, "LDA": 0.407, "PBE0": 0.408, "ωB97M-V": 0.408, "Hartree–Fock": 0.409, "MP2": 0.408, "CCSD(T)": 0.408}, {"member": "Sr", "r²SCAN": 0.411, "LDA": 0.41, "PBE0": 0.411, "ωB97M-V": 0.411, "Hartree–Fock": 0.412, "MP2": 0.411, "CCSD(T)": 0.411}, {"member": "Y", "r²SCAN": 0.414, "LDA": 0.413, "PBE0": 0.413, "ωB97M-V": 0.414, "Hartree–Fock": 0.414, "MP2": 0.414, "CCSD(T)": 0.414}, {"member": "Zr", "r²SCAN": 0.416, "LDA": 0.415, "PBE0": 0.415, "ωB97M-V": 0.416, "Hartree–Fock": 0.416, "MP2": 0.416, "CCSD(T)": 0.416}, {"member": "Nb", "r²SCAN": 0.418, "LDA": 0.417, "PBE0": 0.417, "ωB97M-V": 0.418, "Hartree–Fock": 0.418, "MP2": 0.418, "CCSD(T)": 0.418}, {"member": "Mo", "r²SCAN": 0.419, "LDA": 0.418, "PBE0": 0.419, "ωB97M-V": 0.419, "Hartree–Fock": 0.42, "MP2": 0.419, "CCSD(T)": 0.42}, {"member": "Tc", "r²SCAN": 0.421, "LDA": 0.42, "PBE0": 0.421, "ωB97M-V": 0.421, "Hartree–Fock": 0.422, "MP2": 0.421, "CCSD(T)": 0.421}, {"member": "Ru", "r²SCAN": 0.423, "LDA": 0.423, "PBE0": 0.423, "ωB97M-V": 0.424, "Hartree–Fock": 0.424, "MP2": 0.424, "CCSD(T)": 0.424}, {"member": "Rh", "r²SCAN": 0.427, "LDA": 0.426, "PBE0": 0.427, "ωB97M-V": 0.427, "Hartree–Fock": 0.427, "MP2": 0.427, "CCSD(T)": 0.427}, {"member": "Pd", "r²SCAN": 0.431, "LDA": 0.43, "PBE0": 0.431, "ωB97M-V": 0.431, "Hartree–Fock": 0.431, "MP2": 0.431, "CCSD(T)": 0.431}, {"member": "Ag", "r²SCAN": 0.436, "LDA": 0.435, "PBE0": 0.436, "ωB97M-V": 0.436, "Hartree–Fock": 0.436, "MP2": 0.436, "CCSD(T)": 0.436}, {"member": "Cd", "r²SCAN": 0.44, "LDA": 0.439, "PBE0": 0.44, "ωB97M-V": 0.44, "Hartree–Fock": 0.441, "MP2": 0.441, "CCSD(T)": 0.441}, {"member": "In", "r²SCAN": 0.444, "LDA": 0.443, "PBE0": 0.444, "ωB97M-V": 0.444, "Hartree–Fock": 0.445, "MP2": 0.444, "CCSD(T)": 0.444}, {"member": "Sn", "r²SCAN": 0.449, "LDA": 0.448, "PBE0": 0.448, "ωB97M-V": 0.449, "Hartree–Fock": 0.449, "MP2": 0.449, "CCSD(T)": 0.449}, {"member": "Sb", "r²SCAN": 0.452, "LDA": 0.451, "PBE0": 0.452, "ωB97M-V": 0.453, "Hartree–Fock": 0.454, "MP2": 0.453, "CCSD(T)": 0.453}, {"member": "Te", "r²SCAN": 0.455, "LDA": 0.454, "PBE0": 0.455, "ωB97M-V": 0.456, "Hartree–Fock": 0.457, "MP2": 0.456, "CCSD(T)": 0.456}, {"member": "I", "r²SCAN": 0.458, "LDA": 0.457, "PBE0": 0.458, "ωB97M-V": 0.458, "Hartree–Fock": 0.46, "MP2": 0.459, "CCSD(T)": 0.459}, {"member": "Xe", "r²SCAN": 0.46, "LDA": 0.459, "PBE0": 0.46, "ωB97M-V": 0.46, "Hartree–Fock": 0.462, "MP2": 0.46, "CCSD(T)": 0.461}, {"member": "Cs", "r²SCAN": 0.46, "LDA": 0.459, "PBE0": 0.46, "ωB97M-V": 0.46, "Hartree–Fock": 0.462, "MP2": 0.461, "CCSD(T)": 0.461}, {"member": "Ba", "r²SCAN": 0.46, "LDA": 0.459, "PBE0": 0.46, "ωB97M-V": 0.46, "Hartree–Fock": 0.462, "MP2": 0.46, "CCSD(T)": 0.46}, {"member": "La", "r²SCAN": 0.459, "LDA": 0.457, "PBE0": 0.459, "ωB97M-V": 0.459, "Hartree–Fock": 0.461, "MP2": 0.459, "CCSD(T)": 0.459}, {"member": "Lu", "r²SCAN": 0.453, "LDA": 0.453, "PBE0": 0.453, "ωB97M-V": 0.454, "Hartree–Fock": 0.454, "MP2": 0.453, "CCSD(T)": 0.453}, {"member": "Hf", "r²SCAN": 0.455, "LDA": 0.455, "PBE0": 0.455, "ωB97M-V": 0.456, "Hartree–Fock": 0.456, "MP2": 0.455, "CCSD(T)": 0.455}, {"member": "Ta", "r²SCAN": 0.457, "LDA": 0.456, "PBE0": 0.457, "ωB97M-V": 0.457, "Hartree–Fock": 0.458, "MP2": 0.457, "CCSD(T)": 0.457}, {"member": "W", "r²SCAN": 0.459, "LDA": 0.458, "PBE0": 0.459, "ωB97M-V": 0.459, "Hartree–Fock": 0.46, "MP2": 0.459, "CCSD(T)": 0.459}, {"member": "Re", "r²SCAN": 0.461, "LDA": 0.46, "PBE0": 0.461, "ωB97M-V": 0.461, "Hartree–Fock": 0.462, "MP2": 0.461, "CCSD(T)": 0.461}, {"member": "Os", "r²SCAN": 0.464, "LDA": 0.463, "PBE0": 0.464, "ωB97M-V": 0.464, "Hartree–Fock": 0.464, "MP2": 0.463, "CCSD(T)": 0.464}, {"member": "Ir", "r²SCAN": 0.467, "LDA": 0.466, "PBE0": 0.467, "ωB97M-V": 0.467, "Hartree–Fock": 0.467, "MP2": 0.466, "CCSD(T)": 0.467}, {"member": "Pt", "r²SCAN": 0.47, "LDA": 0.47, "PBE0": 0.47, "ωB97M-V": 0.471, "Hartree–Fock": 0.471, "MP2": 0.471, "CCSD(T)": 0.471}, {"member": "Au", "r²SCAN": 0.475, "LDA": 0.474, "PBE0": 0.475, "ωB97M-V": 0.475, "Hartree–Fock": 0.475, "MP2": 0.475, "CCSD(T)": 0.475}, {"member": "Hg", "r²SCAN": 0.48, "LDA": 0.479, "PBE0": 0.479, "ωB97M-V": 0.48, "Hartree–Fock": 0.48, "MP2": 0.48, "CCSD(T)": 0.48}, {"member": "Tl", "r²SCAN": 0.483, "LDA": 0.482, "PBE0": 0.483, "ωB97M-V": 0.483, "Hartree–Fock": 0.484, "MP2": 0.483, "CCSD(T)": 0.483}, {"member": "Pb", "r²SCAN": 0.487, "LDA": 0.486, "PBE0": 0.487, "ωB97M-V": 0.487, "Hartree–Fock": 0.488, "MP2": 0.487, "CCSD(T)": 0.487}, {"member": "Bi", "r²SCAN": 0.492, "LDA": 0.491, "PBE0": 0.492, "ωB97M-V": 0.492, "Hartree–Fock": 0.493, "MP2": 0.492, "CCSD(T)": 0.492}], "agreement": {"margin": 0.005, "all methods but Hartree–Fock": {"on_each_member's_sign": {"agree": 69, "disagree": 0}, "on_each_pair's_order": {"agree": 2228, "disagree": 0, "too_close_to_tell": 118}}, "all methods": {"on_each_member's_sign": {"agree": 69, "disagree": 0}, "on_each_pair's_order": {"agree": 2225, "disagree": 0, "too_close_to_tell": 121}}, "LDA against r²SCAN": {"on_each_member's_sign": {"agree": 69, "disagree": 0}, "on_each_pair's_order": {"agree": 2235, "disagree": 0, "too_close_to_tell": 111}, "mean_difference": -0.000783, "mean_absolute_difference_as_percent_of_the_mean_size": 0.2, "mean_absolute_difference_in_changes_between_members_as_percent_of_their_mean_size": 0.4}, "PBE0 against r²SCAN": {"on_each_member's_sign": {"agree": 69, "disagree": 0}, "on_each_pair's_order": {"agree": 2240, "disagree": 0, "too_close_to_tell": 106}, "mean_difference": -7.25e-05, "mean_absolute_difference_as_percent_of_the_mean_size": 0.0, "mean_absolute_difference_in_changes_between_members_as_percent_of_their_mean_size": 0.1}, "ωB97M-V against r²SCAN": {"on_each_member's_sign": {"agree": 69, "disagree": 0}, "on_each_pair's_order": {"agree": 2234, "disagree": 0, "too_close_to_tell": 112}, "mean_difference": 0.00013, "mean_absolute_difference_as_percent_of_the_mean_size": 0.0, "mean_absolute_difference_in_changes_between_members_as_percent_of_their_mean_size": 0.2}, "MP2 against r²SCAN": {"on_each_member's_sign": {"agree": 69, "disagree": 0}, "on_each_pair's_order": {"agree": 2237, "disagree": 0, "too_close_to_tell": 109}, "mean_difference": 8.7e-05, "mean_absolute_difference_as_percent_of_the_mean_size": 0.0, "mean_absolute_difference_in_changes_between_members_as_percent_of_their_mean_size": 0.3}, "CCSD(T) against r²SCAN": {"on_each_member's_sign": {"agree": 69, "disagree": 0}, "on_each_pair's_order": {"agree": 2236, "disagree": 0, "too_close_to_tell": 110}, "mean_difference": 0.000217, "mean_absolute_difference_as_percent_of_the_mean_size": 0.1, "mean_absolute_difference_in_changes_between_members_as_percent_of_their_mean_size": 0.3}, "Hartree–Fock against r²SCAN": {"on_each_member's_sign": {"agree": 69, "disagree": 0}, "on_each_pair's_order": {"agree": 2231, "disagree": 0, "too_close_to_tell": 115}, "mean_difference": 0.000739, "mean_absolute_difference_as_percent_of_the_mean_size": 0.2, "mean_absolute_difference_in_changes_between_members_as_percent_of_their_mean_size": 0.7}}}]}